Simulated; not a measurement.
{"property": "capture of carriers at a defect's level", "host": "wurtzite AlN", "formula": "AlN", "space_group": "P6_3mc", "defect": "O on a site of N next to O on a site of N", "symbol": "O_N–O_N", "level": "(+2/+1)", "series": ["Capture at the levels of O_N–O_N in wurtzite AlN", "Capture at the (+2/+1) level of O_N in wurtzite AlN, alone and with a neighbouring defect"], "method": "Every value is calculated by DFT, and not measured, in our plane-wave PAW DFT code. Each is under its method's name: the screened hybrid HSE06; DD-r²SCAN, which is r²SCAN with a share of 1/ε∞ = 0.236 of unscreened exact exchange; the middle-range hybrid HISS; or plain r²SCAN, whose gap is too narrow. The cell has 160 sites, on r²SCAN's lattice, with one mean-value k-point and smooth cutoffs centred on 510 eV (HSE06 and HISS) and 540 eV (DD-r²SCAN and r²SCAN). Each charge's start came from a search of many sites, shapes and spins in r²SCAN and HSE06, on an earlier build. HSE06 relaxed those starts. To find two states that a downhill path joins, one charge's structure is then given the other charge and relaxed. Each method relaxed both states at those spins, and followed each along the line through the minima, with closed shells kept unpolarised. Lower electronic states were searched for at both minima's structures, and not at the other points. The points take a looser SCF tolerance than the default, which moved a test's energy by under 0.2 meV. Where the carrier leaves its orbital on the defect, the difference of the two curves is extended as a straight line. Levels have Kumagai and Oba's correction (Phys. Rev. B 89, 195205), and count from that method's own band edges. The ions beyond the cell are added, as a second vibration that a point charge displaces, to the relaxation energies, Huang–Rhys factors, light, barriers and cross-sections. Cross-sections follow Alkauskas, Yan and Van de Walle (Phys. Rev. B 90, 075202), on each method's anharmonic curves. All take HSE06's electron–phonon coupling with the bands within 26 meV of the edge, uncorrected for the cell's charge, and a point charge's Sommerfeld factor at HSE06's harmonic mean mass. That analysis is by our own code. There is no spin–orbit coupling, dispersion term, vibrational entropy or narrowing of the gap by vibrations.", "lab_check": {"result": "This kind missed most of the marks that were set before it was compared with measurements. Only its levels passed. The figures are HSE06's, mostly for Si, Ge and GaN, and no gate oxide or silicon nitride was checked.", "levels": "Passed in HSE06 and DD-r²SCAN, and missed in the other two. 55 of 57 were found, and missed by 0.13 eV on average (10% of the gap), and by up to 0.67. DD-r²SCAN's missed by 0.13, HISS's by 0.18 and r²SCAN's by 0.28. Differences within a host missed by 0.14 eV, which is 90% of their mean size, though those over 0.2 eV had the right sign in 93% of pairs. The only three in oxides (Ga₂O₃ and ZnO) were all about 0.4 eV too shallow (34 to 71% of their depth). HSE06's gaps of GaN and AlN are 8% too narrow, and the other hybrids' 5 to 16% too wide. Oxides' gaps may be further off.", "relaxation_energies": "Missed. 20 were too large by 0.17 eV on average (53% of the measured mean), as an offset and not a factor, and the other hybrids' were larger still. In GaN about 0.07 eV of that comes from how the measured ones are defined. Changes within a host were good to 28%, and those over 0.1 eV had the right sign in 96% of pairs. Ten phonon energies were 37% too low, largely as they leave out the ions beyond the cell.", "light": "Missed. All 16 energies were too low, by 0.45 eV on average (17%; DD-r²SCAN's missed by 12% and HISS's by 11%) and by up to 1.3 in ZnO, though changes over 0.2 eV within a host all had the right sign. Ten widths in GaN were within 11% on average, but their order was unreliable.", "cross_sections": "Missed badly. 30 of 44 got a value. The 16 that release under three times their relaxation energy were off by a median factor of 10, and by up to 10⁵. The other 14 were off by a median factor of about 6,000, and by up to 10¹⁰ or more, nearly all too low, as were all 7 at attractive centres.", "barriers": "Missed. The cross-sections' own had a value for only 11, which missed by 0.02 eV on average, or as much as their size. Of the 16 classical barriers on the curves, 8 were under 0.1 eV, and the rest were 0.12 to 2.3 eV. So a high barrier or a small cross-section here doesn't show that the real capture is slow."}, "known_error": "A random sample, of 69 levels of 25 defects, was repeated in HSE06 in a cell about twice as large, at one k-point. In gaps over 2 eV the levels moved by 0.3% of the gap on average, the relaxation energies by 1.5% of their mean and the barriers by 5% of theirs. In narrower gaps those were 1.3%, 7% and 27%, the last mostly in a few cases. Cross-sections typically moved under twofold, but at worst by over 10⁵ (in Ge). By the later, fuller set of those repeats, about one in nine distances between the minima, and one in seven Huang–Rhys factors, moved by 10% or more. Searching 26 crossings in all coordinates changed their barriers by about 20% of their mean, and lowered 5 by over 0.1 eV. In a small cell, VASP's HSE06 repeated 172 sums of the two relaxation energies to 0.3% of their mean in the wider gaps, and to 0.5% in the narrower. In one more it ended in another electronic state, and was 55% higher. A barrier that rests on an extended curve is rough. Searching 61 defects again, with three times the random moves, found a lower state at 7 of their 183 stable charges (4%).", "definitions": "Q is the mass-weighted distance along the straight line from the higher charge's minimum (x = 0) to the lower's (x = 1). A charge's relaxation energy is its energy at the other's structure above its own minimum. Its phonon energy is from the cell's curvature along Q about that minimum, and its Huang–Rhys factor counts the phonons in its relaxation. A barrier on the curves is the least classical energy at which the two states meet, with the carrier at its band's edge. Tunnelling or a crossing off the line can make a real activation energy far lower, and a repulsive centre's field adds to it. Marcus's is (released − λ)²/4λ, for the mean relaxation energy λ, where the two are within twofold. A capture is inverted if it releases more than the final charge's relaxation energy. Light's energies are vertical ones, between the level and that band's edge. They're given where they lie in the gap and both charges keep the carrier on the defect, and don't show that it glows. A width is at half height, for a Gaussian. It takes one vibration along the line for all those in the cell, and so is narrower than they would give wherever soft and stiff ones both take part. A cross-section is for direct capture by many phonons alone, into one final structure, and is the coefficient over √(3kT/m), with the density-of-states mass. It leaves out capture through excited or hydrogen-like states, other vibrations, Auger capture and light, so a real one can be far larger. The carrier is taken to be in its band, though many oxides trap holes by themselves. A host's atom between the sites, with an empty site beside it, has sometimes just swung aside by about 1 Å, with its bonds whole. A small v is a vacancy.", "notes_with_values_in_HSE06_unless_they_name_another_method": ["Some of these results are doubtful; see the notes after them."], "band_gap_eV": {"HSE06": 5.59, "DD-r²SCAN": 6.65, "HISS": 6.62, "r²SCAN": 4.91}, "level_above_valence_band_eV": {"HSE06": 4.38, "DD-r²SCAN": 4.9, "HISS": 5.0, "r²SCAN": 3.78}, "distance_between_the_minima_u½Å": {"HSE06": 1.94, "DD-r²SCAN": 1.98, "HISS": 1.98, "r²SCAN": 1.98}, "longest_move_of_an_atom_Å": {"HSE06": 0.21, "DD-r²SCAN": 0.21, "HISS": 0.21, "r²SCAN": 0.21}, "part_of_each_relaxation_energy_from_ions_beyond_the_cell_eV": 0.2, "states": [{"charge": 2, "net_spin_μB": 0, "structure_in_HSE06": "One O lies on a 4-fold site of N, with 4 Al at 1.90 to 1.99 Å. One O lies on a 4-fold site of N, with 4 Al at 1.90 to 1.99 Å. Those two atoms are 3.05 Å apart.", "relaxation_energy_eV": {"HSE06": 1.66, "DD-r²SCAN": 1.81, "HISS": 1.85, "r²SCAN": 1.69}, "phonon_energy_meV": {"HSE06": 57, "DD-r²SCAN": 59, "HISS": 60, "r²SCAN": 57}, "Huang_Rhys_factor": {"HSE06": 27.0, "DD-r²SCAN": 29.0, "HISS": 30.0, "r²SCAN": 28.0}}, {"charge": 1, "net_spin_μB": 1, "structure_in_HSE06": "One O lies on a 4-fold site of N, with 4 Al at 1.86 to 2.00 Å. One O lies on a 4-fold site of N, with 4 Al at 1.86 to 1.99 Å. Those two atoms are 3.43 Å apart.", "relaxation_is_a_rough_one_from_an_extended_curve_in": "HSE06, DD-r²SCAN, HISS and r²SCAN", "relaxation_energy_eV": {"HSE06": 1.07, "DD-r²SCAN": 1.36, "HISS": 1.39, "r²SCAN": 1.13}, "phonon_energy_meV": {"HSE06": 55, "DD-r²SCAN": 58, "HISS": 59, "r²SCAN": 55}, "Huang_Rhys_factor": {"HSE06": 18.0, "DD-r²SCAN": 22.0, "HISS": 22.0, "r²SCAN": 19.0}}], "electron_capture": {"reaction": "O_N–O_N(+2) + e⁻ → O_N–O_N(+1)", "centre": "attractive", "energy_released_eV": {"HSE06": 1.21, "DD-r²SCAN": 1.75, "HISS": 1.62, "r²SCAN": 1.13}, "barrier_rests_on_an_extended_curve_in": "HSE06, DD-r²SCAN, HISS and r²SCAN", "barrier_on_the_curves_eV": {"HSE06": 0.01, "DD-r²SCAN": 0.04, "HISS": 0.01, "r²SCAN": 0.0}, "Marcus's_barrier_eV": {"HSE06": 0.0, "DD-r²SCAN": 0.0, "HISS": 0.0, "r²SCAN": 0.01}, "absorbed_light_that_frees_the_carrier_eV": {"HSE06": 2.88, "DD-r²SCAN": 3.56, "HISS": 3.47, "r²SCAN": 2.82}, "doubts_on_the_cross_section": "A value over 1.4e-13 cm² passes what s-wave scattering allows at 300 K, so it only shows that the capture is very fast.", "direct_multiphonon_cross_section_at_300_K_cm²": {"HSE06": 1.1e-11, "DD-r²SCAN": 4.9e-12, "HISS": 8.5e-12, "r²SCAN": 1.2e-11}, "its_range_among_the_hybrids_in_decades": 0.4, "in_HSE06": {"coupling_eV_per_u½Å": 0.35, "coupling_taken_at": "O_N–O_N(+1)", "Sommerfeld_factor_at_300_K": 22.0, "coefficient_at_300_K_cm³_per_s": 0.00023, "cross_section_cm²": {"150 K": 2.2e-11, "450 K": 6.9e-12}, "its_activation_energy_near_300_K_eV": -0.03}}, "hole_capture": {"reaction": "O_N–O_N(+1) + h⁺ → O_N–O_N(+2)", "centre": "repulsive", "energy_released_eV": {"HSE06": 4.38, "DD-r²SCAN": 4.9, "HISS": 5.0, "r²SCAN": 3.78}, "Marcus's_barrier_eV": {"HSE06": 1.66, "DD-r²SCAN": 1.74, "HISS": 1.75, "r²SCAN": 0.99}, "emitted_light_eV": {"HSE06": 2.72, "DD-r²SCAN": 3.09, "HISS": 3.14, "r²SCAN": 2.08}, "its_width_at_0_K_eV": {"HSE06": 0.77, "DD-r²SCAN": 0.8, "HISS": 0.81, "r²SCAN": 0.77}, "direct_multiphonon_cross_section_at_300_K_cm²": {"HSE06": "under 1e-24", "DD-r²SCAN": "under 1e-24", "HISS": "under 1e-24", "r²SCAN": "under 1e-24"}, "in_HSE06": {"coupling_eV_per_u½Å": 0.019, "coupling_taken_at": "O_N–O_N(+1)", "Sommerfeld_factor_at_300_K": 0.0011}}, "agreement_between_methods": {"the_level_lies": {"in the gap's upper half": "HSE06, DD-r²SCAN, HISS and r²SCAN"}, "the_lower_barrier_on_the_curves_is": {"the electron's": "HSE06, DD-r²SCAN, HISS and r²SCAN"}, "the_electron's_capture_is": {"inverted": "HSE06, DD-r²SCAN and HISS", "not inverted": "r²SCAN"}, "the_hole's_capture_is": {"inverted": "HSE06, DD-r²SCAN, HISS and r²SCAN"}, "range_of_λ_among_the_hybrids_as_percent_of_its_mean": 17}, "atoms_in_HSE06": {"orbital_that_takes_the_carrier": "By Löwdin's projections at x = 0.5 and one k-point, which can make like atoms differ, it has 22% on Al1 (mostly p), 9% on Al3 (mostly p), 9% on Al2 (mostly p), 8% on O2 (mostly s), 8% on O1 (mostly s) and 6% on N1 (mostly p), and 6% on the half of the atoms that is furthest from the defect.", "bonds_and_near_distances_that_change_most_Å_from_+2_to_+1": ["Al7–O2 1.991 → 1.865", "Al6–O1 1.990 → 1.865", "Al1–O1 1.898 → 1.999", "Al1–O2 1.899 → 1.994", "N2–Al1 1.833 → 1.912", "Al5–O1 1.988 → 1.910"], "columns": "atom | place at x = 0, in Å from the defect's middle | move to x = 1, in Å | moments at x = 0 and 1, in μB | Bader charges likewise", "nearest_atoms": ["O1 | 0.76 -1.32 0.00 | 0.05 -0.19 -0.07 | 0.00 0.09 | -1.79 -1.86", "O2 | -0.76 1.32 0.00 | -0.14 0.13 -0.07 | 0.00 0.09 | -1.79 -1.86", "Al1 | -0.82 -0.47 0.62 | 0.14 0.08 0.03 | 0.00 0.22 | 2.51 2.08", "Al2 | 2.39 -0.43 0.62 | -0.10 0.04 0.00 | 0.00 0.11 | 2.49 2.46", "Al3 | 0.83 2.28 0.62 | -0.02 -0.12 0.00 | 0.00 0.11 | 2.49 2.46", "Al4 | -0.78 1.35 -1.99 | -0.02 0.01 0.01 | 0.00 0.01 | 2.49 2.50", "Al5 | 0.79 -1.35 -1.99 | 0.00 -0.02 0.01 | 0.00 0.01 | 2.49 2.50", "Al6 | 0.78 -3.21 0.62 | 0.01 -0.04 -0.01 | 0.00 0.01 | 2.49 2.50", "Al7 | -2.40 2.28 0.62 | -0.02 0.02 -0.01 | 0.00 0.01 | 2.49 2.50", "N1 | 2.30 1.33 0.01 | 0.08 0.05 -0.03 | 0.00 0.07 | -2.48 -2.54", "N2 | -2.31 -1.34 0.01 | 0.07 0.04 0.03 | 0.00 0.00 | -2.48 -2.47"]}, "curves_in_HSE06": {"columns": "x | Q in u½Å | the cell's energy in eV above its own minimum, of O_N–O_N(+2) | of O_N–O_N(+1). Brackets mark a point that the curve leaves out, as one charge's electrons are changing their state there or before it, and a dash one that wasn't obtained.", "points": ["-1.34 | -2.59 | 2.598 | (3.495)", "-0.98 | -1.90 | 1.398 | (2.316)", "-0.64 | -1.24 | 0.599 | (1.518)", "-0.31 | -0.60 | 0.140 | (1.022)", "0.00 | 0.00 | 0.000 | (0.751)", "0.25 | 0.49 | 0.092 | 0.539", "0.50 | 0.97 | 0.369 | 0.286", "0.75 | 1.46 | 0.828 | 0.080", "1.00 | 1.94 | 1.465 | 0.000", "1.34 | 2.60 | 2.602 | 0.166", "1.64 | 3.18 | 3.855 | 0.610", "1.96 | 3.80 | 5.417 | 1.403", "2.29 | 4.46 | 7.275 | 2.598"]}, "host_crystal": {"primitive_cell_Å": ["3.1071 0.0000 0.0000", "-1.5536 2.6908 0.0000", "0.0000 0.0000 4.9789"], "supercell_matrix": [[-4, 0, 0], [1, -2, 2], [2, 5, 0]], "nearest_image_Å": 12.4, "means_over_directions_in_r²SCAN": {"optical_permittivity": 4.24, "static_permittivity": 8.23, "mean_longitudinal_optical_phonon_meV": 113}, "masses_of_one_band_and_valley_in_HSE06": {"electron": {"density_of_states": 0.3, "harmonic_mean": 0.3}, "hole": {"density_of_states": 1.6, "harmonic_mean": 0.64}}}, "notes_on_the_results": {"notes_with_values_in_HSE06_unless_they_name_another_method": ["O_N–O_N(+1) is never the lowest charge (a negative U), by at least 0.12 eV: +2 and 0 are equal at 4.26 eV from the valence band's edge.", "In the search for starts this pair at +2 lay above its separated parts at every Fermi level, so there it isn't bound, and would last only while they can't move."]}, "run_times": ["HSE06 relaxation and search for lower electronic states in our DFT code, 3 runs (160 atoms): 16 to 29 s each on one H100.", "HSE06 in our DFT code: both charges' relaxations, the points of both curves, and the searches for lower electronic states (160 atoms): 147 s on one H100.", "HSE06 relaxation of the perfect supercell, and band edges in the primitive cell, in our DFT code (160 atoms): 10 s on one H200.", "HSE06 electron–phonon couplings with the band edges in our DFT code (160 atoms): 93 s on one H100.", "DD-r²SCAN in our DFT code: both charges' relaxations, the points of both curves, and the searches for lower electronic states (160 atoms): 137 s on one H100.", "DD-r²SCAN relaxation of the perfect supercell, and band edges in the primitive cell, in our DFT code (160 atoms): 15 s on one H200.", "HISS in our DFT code: both charges' relaxations, the points of both curves, and the searches for lower electronic states (160 atoms): 149 s on one H100.", "HISS relaxation of the perfect supercell, and band edges in the primitive cell, in our DFT code (160 atoms): 26 s on one H200.", "r²SCAN in our DFT code: both charges' relaxations, the points of both curves, and the searches for lower electronic states (160 atoms): 675 s on 32 vCPUs (AMD EPYC 9755).", "r²SCAN relaxation of the perfect supercell, and band edges in the primitive cell, in our DFT code (160 atoms): 20 s on one H200."]}